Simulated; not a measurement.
{"formula": "Na2CdSi2O6", "space_group": "Pmn2_1", "property": "electric field gradients and quadrupole couplings", "method": {"name": "r²SCAN", "program": "dft", "known_error": "In our tests on 74 crystals, 83 quadrupole couplings of various elements lay typically 10% from the measured ones, and within 25% four times in five, though small ones can be far off."}, "notes": ["The gradients are for atoms at rest. Vzz is the tensor's principal value of largest size. A coupling is the size of eQVzz/h, for the isotope's tabulated quadrupole moment Q (Stone, IAEA, INDC(NDS)-0833, 2021). A site's number counts its element's sites in the structure's order.", "The remaining notes are on the crystal's structure and ground state.", "The gap in r²SCAN is typically 20 to 30% too narrow, by our tests."], "caution": "Some of these results are doubtful; see the notes after them.", "values": {"sites": {"Na1": {"Vzz_1e21_V_per_m2": 0.37, "asymmetry": 0.21, "Vzz_axis": "at 77° to its shortest bond (to O)", "isotope": "23Na", "quadrupole_coupling_size_MHz": 0.924, "highest_NQR_line_MHz": 0.465}, "Na2": {"Vzz_1e21_V_per_m2": 0.74, "asymmetry": 0.56, "Vzz_axis": "at 56° to its shortest bond (to O)", "isotope": "23Na", "quadrupole_coupling_size_MHz": 1.86, "highest_NQR_line_MHz": 0.98}, "Na3": {"Vzz_1e21_V_per_m2": 1.18, "asymmetry": 0.8, "Vzz_axis": "at 87° to its shortest bond (to O)", "isotope": "23Na", "quadrupole_coupling_size_MHz": 2.96, "highest_NQR_line_MHz": 1.63}, "Na4": {"Vzz_1e21_V_per_m2": -1.3, "asymmetry": 0.69, "Vzz_axis": "towards a neighbouring O", "isotope": "23Na", "quadrupole_coupling_size_MHz": 3.28, "highest_NQR_line_MHz": 1.76}, "Cd1": {"Vzz_1e21_V_per_m2": -18.5, "asymmetry": 0.48}, "Cd2": {"Vzz_1e21_V_per_m2": -3.12, "asymmetry": 0.89}, "Cd3": {"Vzz_1e21_V_per_m2": -5.22, "asymmetry": 0.12}, "Si1": {"Vzz_1e21_V_per_m2": -3.36, "asymmetry": 0.5}, "Si2": {"Vzz_1e21_V_per_m2": -4.4, "asymmetry": 0.67}, "Si3": {"Vzz_1e21_V_per_m2": -3.79, "asymmetry": 0.44}, "Si4": {"Vzz_1e21_V_per_m2": -4.86, "asymmetry": 0.57}, "O1": {"Vzz_1e21_V_per_m2": 6.16, "asymmetry": 0.77, "isotope": "17O", "quadrupole_coupling_size_MHz": 3.82, "highest_NQR_line_MHz": 1.05}, "O2": {"Vzz_1e21_V_per_m2": 6.22, "asymmetry": 0.2, "isotope": "17O", "quadrupole_coupling_size_MHz": 3.85, "highest_NQR_line_MHz": 1.15}, "O3": {"Vzz_1e21_V_per_m2": 4.23, "asymmetry": 0.34, "isotope": "17O", "quadrupole_coupling_size_MHz": 2.62, "highest_NQR_line_MHz": 0.77}, "O4": {"Vzz_1e21_V_per_m2": 5.56, "asymmetry": 0.52, "isotope": "17O", "quadrupole_coupling_size_MHz": 3.44, "highest_NQR_line_MHz": 0.985}, "O5": {"Vzz_1e21_V_per_m2": 8.59, "asymmetry": 0.04, "isotope": "17O", "quadrupole_coupling_size_MHz": 5.32, "highest_NQR_line_MHz": 1.6}, "O6": {"Vzz_1e21_V_per_m2": 8.66, "asymmetry": 0.1, "isotope": "17O", "quadrupole_coupling_size_MHz": 5.36, "highest_NQR_line_MHz": 1.61}, "O7": {"Vzz_1e21_V_per_m2": 4.79, "asymmetry": 0.62, "isotope": "17O", "quadrupole_coupling_size_MHz": 2.96, "highest_NQR_line_MHz": 0.835}, "O8": {"Vzz_1e21_V_per_m2": 3.58, "asymmetry": 0.88, "isotope": "17O", "quadrupole_coupling_size_MHz": 2.22, "highest_NQR_line_MHz": 0.598}, "O9": {"Vzz_1e21_V_per_m2": 3.75, "asymmetry": 0.3, "isotope": "17O", "quadrupole_coupling_size_MHz": 2.32, "highest_NQR_line_MHz": 0.684}, "O10": {"Vzz_1e21_V_per_m2": 6.26, "asymmetry": 0.24, "isotope": "17O", "quadrupole_coupling_size_MHz": 3.87, "highest_NQR_line_MHz": 1.15}, "O11": {"Vzz_1e21_V_per_m2": 8.6, "asymmetry": 0.1, "isotope": "17O", "quadrupole_coupling_size_MHz": 5.32, "highest_NQR_line_MHz": 1.59}}}, "structure": {"cell": {"a": 10.415, "b": 7.453, "c": 10.492}, "sites": [["Na", "2a", 0, 0.0078, 0], ["Na", "2a", 0, 0.2244, 0.2345], ["Na", "4b", 0.2251, 0.7849, 0.9945], ["Na", "4b", 0.2414, 0.7283, 0.5176], ["Cd", "2a", 0, 0.2339, 0.764], ["Cd", "2a", 0, 0.4831, 0.5108], ["Cd", "2a", 0, 0.7498, 0.7601], ["Si", "2a", 0, -0.0003, 0.4746], ["Si", "2a", 0, 0.5002, 0.0406], ["Si", "4b", 0.2232, 0.5308, 0.2517], ["Si", "4b", 0.2231, 0.9683, 0.2643], ["O", "2a", 0, 0.1771, 0.564], ["O", "2a", 0, 0.3213, 0.9558], ["O", "2a", 0, 0.6931, 0.9757], ["O", "2a", 0, 0.8036, 0.5385], ["O", "4b", 0.1253, 0.0266, 0.3817], ["O", "4b", 0.1241, 0.4743, 0.1366], ["O", "4b", 0.1359, 0.5229, 0.6992], ["O", "4b", 0.1359, 0.9777, 0.8138], ["O", "4b", 0.1722, 0.0462, 0.1332], ["O", "4b", 0.1759, 0.4497, 0.3856], ["O", "4b", 0.2202, 0.7487, 0.2624]], "relaxed_in": "r²SCAN", "starting_structure": "a calculated one from the Materials Project"}, "ground_state": {"method": "r²SCAN", "program": "dft", "energy_above_hull_meV_per_atom": 9, "magnetic_order": "none"}, "notes_on_the_results": {"notes": ["Where the asymmetry is near 1, Vzz's sign and axis say little."]}, "run_times": {"this_property": ["r²SCAN single point with electric field gradients (66 atoms, 54 k-points): 26 s on 16 vCPUs (AMD EPYC)."]}}